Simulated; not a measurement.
{"formula": "MgMnPd6", "space_group": "I4mm", "property": "surface energy and work function", "of": {"face": "(0 0 1)", "terminations": ["MgPd, with 2 Pd at 1.98 Å beneath it as cut", "2 Pd, with MnPd at 1.95 Å beneath it as cut"]}, "method": {"name": "r²SCAN on a slab", "program": "dft", "known_error": "In our r²SCAN tests on four faces of Fe and Ni, work functions were 0.25 to 1.0 eV too low, and Fe's mean surface energy matched measurement; other magnets' are untested."}, "notes": ["The slab was started in the crystal's magnetic order, and no other was tried at the face.", "The surface stress is rough: in our test on one face of a metal, it went from 0.8 to 1.9 N/m with the mesh and the thickness.", "The moments are sizes, for each element's outermost atoms, however deep those lie. Each is within a sphere whose radius is about 0.4 of its atom's shortest bond, so a change in that bond at the face changes the value by that alone.", "The cut breaks 26.1 Mg–Pd (2.80 Å) and 26.1 Pd–Pd (2.78 Å) bonds per nm², for the two new faces together.", "The slab's two sides differ, so its energy and stress are their means, and any pair of numbers is in the order of the terminations.", "The slab is bare and stoichiometric. A learned potential (PET-OMat) chose its cut and starting positions, from which r²SCAN relaxed it, with its middle held. A reconstruction may have been missed, and no other thickness was tried.", "The remaining notes are on the crystal's structure and ground state.", "r²SCAN can give a metal moments that are too large, or that the real one lacks, and can choose the wrong order."], "caution": "The crystal's structure or ground state is in some doubt; see the notes after the results.", "values": {"mean_surface_energy_J_per_m2": 1.57, "work_function_eV": [4.36, 4.9], "mean_tensile_surface_stress_averaged_over_directions_N_per_m": 1.9, "outer_atoms_move_out_from_slab_middle_A": [{"Pd": -0.03, "Mg": 0.02}, {"Pd": -0.05}], "moment_within_spheres_of_topmost_atoms_μB": [{"Mn": 4.2}, {"Mn": 4.17}], "their_moment_within_spheres_in_the_crystal_μB": [{"Mn": 4.2}, {"Mn": 4.2}]}, "structure": {"cell": {"a": 3.917, "c": 15.693}, "sites": [["Mg", "2a", 0, 0, 0], ["Mn", "2a", 0, 0, 0.2477], ["Pd", "2a", 0, 0, 0.4988], ["Pd", "2a", 0, 0, 0.7495], ["Pd", "4b", 0, 0.5, 0.1255], ["Pd", "4b", 0, 0.5, 0.3727]], "relaxed_in": "r²SCAN", "starting_structure": "a calculated one from the Open Quantum Materials Database", "slab": {"atoms": 16, "thickness_A": 15.7, "surface_cell": {"a": 3.92, "b": 3.92, "gamma": 90.0}}}, "ground_state": {"method": "r²SCAN", "program": "dft", "energy_above_hull_meV_per_atom": 2, "magnetic_order": "ferromagnetic", "kind_of_order_is_decided_in_this_method": false}, "notes_on_the_results": {"notes": ["The remaining notes are on the crystal's structure and ground state.", "The magnetic order is undecided, since the lowest states are too close to rank with confidence."]}, "run_times": {"this_property": ["The learned potential PET-OMat, first guess at the structure, which DFT may not use (8 atoms): 9 s on 4 vCPUs (AMD EPYC).", "The learned potential PET-OMat, screening and relaxations of candidate slabs, 3 runs (at most 96 atoms): from 26 s (1 face) to 92 s (14 faces) on 16 vCPUs, summing to 2.8 min.", "r²SCAN relaxation in a fixed cell, 4 runs (spin-polarised, cell with vacuum): from 39 s (16 atoms, 100 k-points, 4 steps) to 2.7 min (24 atoms, 50 k-points, 4 steps) on 16 vCPUs, summing to 6.8 min.", "r²SCAN single point, 7 runs (spin-polarised): from 49 s (16 atoms, 196 k-points, cell with vacuum) to 5.3 min (24 atoms, 98 k-points, cell with vacuum) on 16 vCPUs, summing to 16 min.", "Together these used 7.0 vCPU-hours.", "These runs were for 4 cuts of its faces together."]}}